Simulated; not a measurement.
{"formula": "BaCaFe4O7", "space_group": "Cc", "property": "electric field gradients and quadrupole couplings", "method": {"name": "r²SCAN+U (U = 2.5 eV on Fe)", "program": "dft", "known_error": "In our tests on 74 crystals, none a known magnet or with a U, 83 quadrupole couplings lay typically 10% from the measured ones, but small ones can be far off, and in four salts with nearly degenerate d orbitals Fe's Mössbauer splittings were mostly 1.6 to 3 times too large."}, "notes": ["The gradients are for atoms at rest. Vzz is the tensor's principal value of largest size. A coupling is the size of eQVzz/h, for the isotope's tabulated quadrupole moment Q (Stone, IAEA, INDC(NDS)-0833, 2021). A site's number counts its element's sites in the structure's order.", "The gradients are those of the magnetic state, whose order, uneven filling of the orbitals or slight distortion can give a site a gradient or an asymmetry that the structure's symmetry forbids. Where it makes a site's atoms differ, the largest is given. An NQR line leaves out the hyperfine field of that order, which would split it.", "The remaining notes are on the crystal's structure and ground state.", "In our tests on oxides, the gap in r²SCAN with a U missed measured ones by 0.5 eV on average, and was about as often too wide as too narrow.", "r²SCAN+U can choose the wrong magnetic order, or give one to a crystal that really has none.", "With a U, an order of the d orbitals can distort a crystal far more than it really does."], "caution": "Some of these results are doubtful; see the notes after them.", "structure": {"cell": {"a": 6.433, "b": 10.957, "c": 10.348, "beta": 91.28}, "sites": [["Ba", "4a", 0, 0.1693, 0], ["Ca", "4a", 0.0056, 0.1697, 0.624], ["Fe", "4a", 0.0089, 0.4933, 0.5615], ["Fe", "4a", 0.2656, 0.0868, 0.3144], ["Fe", "4a", 0.2804, 0.4255, 0.8165], ["Fe", "4a", 0.4738, 0.1828, 0.809], ["O", "4a", 0.002, 0.5, 0.2454], ["O", "4a", 0.0421, 0.0166, 0.7771], ["O", "4a", 0.2453, 0.2444, 0.2493], ["O", "4a", 0.269, 0.4592, 0.0025], ["O", "4a", 0.277, 0.2822, 0.7117], ["O", "4a", 0.3046, 0.1023, 0.495], ["O", "4a", 0.4302, 0.1578, 0.9912]], "relaxed_in": "r²SCAN+U (U = 2.5 eV on Fe)", "starting_structure": "a calculated one from the Open Quantum Materials Database"}, "values": {"sites": {"Ba": {"Vzz_1e21_V_per_m2": -11.1, "asymmetry": 0.89, "isotope": "137Ba", "quadrupole_coupling_size_MHz": 63.6, "highest_NQR_line_MHz": 35.8}, "Ca": {"Vzz_1e21_V_per_m2": 1.63, "asymmetry": 0.49, "isotope": "43Ca", "quadrupole_coupling_size_MHz": 1.61, "highest_NQR_line_MHz": 0.337}, "Fe1": {"Vzz_1e21_V_per_m2": 2.56, "asymmetry": 0.91}, "Fe2": {"Vzz_1e21_V_per_m2": -5.27, "asymmetry": 0.78}, "Fe3": {"Vzz_1e21_V_per_m2": -9.81, "asymmetry": 0.83}, "Fe4": {"Vzz_1e21_V_per_m2": 13.5, "asymmetry": 0.35}, "O1": {"Vzz_1e21_V_per_m2": -1.48, "asymmetry": 0.86, "Vzz_axis": "at 90° to its shortest bond (to Fe)", "isotope": "17O", "quadrupole_coupling_size_MHz": 0.915, "highest_NQR_line_MHz": 0.247}, "O2": {"Vzz_1e21_V_per_m2": -1.86, "asymmetry": 0.91, "Vzz_axis": "at 81° to its shortest bond (to Fe)", "isotope": "17O", "quadrupole_coupling_size_MHz": 1.15, "highest_NQR_line_MHz": 0.308}, "O3": {"Vzz_1e21_V_per_m2": 2.25, "asymmetry": 0.21, "Vzz_axis": "at 39° to its shortest bond (to Fe)", "isotope": "17O", "quadrupole_coupling_size_MHz": 1.39, "highest_NQR_line_MHz": 0.414}, "O4": {"Vzz_1e21_V_per_m2": 2.57, "asymmetry": 0.78, "Vzz_axis": "at 28° to its shortest bond (to Fe)", "isotope": "17O", "quadrupole_coupling_size_MHz": 1.59, "highest_NQR_line_MHz": 0.437}, "O5": {"Vzz_1e21_V_per_m2": -2.27, "asymmetry": 0.43, "Vzz_axis": "at 79° to its shortest bond (to Fe)", "isotope": "17O", "quadrupole_coupling_size_MHz": 1.41, "highest_NQR_line_MHz": 0.408}, "O6": {"Vzz_1e21_V_per_m2": 2.98, "asymmetry": 0.75, "Vzz_axis": "at 38° to its shortest bond (to Fe)", "isotope": "17O", "quadrupole_coupling_size_MHz": 1.85, "highest_NQR_line_MHz": 0.509}, "O7": {"Vzz_1e21_V_per_m2": 3.38, "asymmetry": 0.6, "Vzz_axis": "at 25° to its shortest bond (to Fe)", "isotope": "17O", "quadrupole_coupling_size_MHz": 2.09, "highest_NQR_line_MHz": 0.591}}}, "ground_state": {"method": "r²SCAN+U", "program": "dft", "energy_above_hull_meV_per_atom": 23, "magnetic_order": "antiferromagnetic"}, "notes_on_the_results": {"notes": ["By Löwdin's projections, O4's p orbital along the axis of Vzz holds 1.69 electrons, and the two across it 1.74 each on average; O6's p orbital along the axis of Vzz holds 1.67 electrons, and the two across it 1.73 each on average; O7's p orbital along the axis of Vzz holds 1.68 electrons, and the two across it 1.74 each on average. These counts move charge from anions to cations, so they compare only between sites with like neighbours, and to about 0.03 electron. In our tests an imbalance of under 0.2 electron followed the gradient poorly.", "Where the asymmetry is near 1, Vzz's sign and axis say little.", "The remaining notes are on the crystal's structure and ground state.", "The crystal's relaxation began in space group P31c with 26 atoms in the primitive cell, and didn't keep that symmetry.", "Started from a learned potential's guess instead, DFT relaxes the crystal into another form, with space group Cc and 13.99 Å³ per atom, which is 3 meV per atom lower.", "The lowest calculated mixture of competing phases rests on the fitted energy of Fe, with which that metal's compounds are usually off by 0.1 eV for each of its atoms, and seldom by over 0.3. Alloys and other metal-rich compounds of Fe are left out in r²SCAN+U, and one of them might lower the mixture.", "The electrons with a U may settle in several states, and this is the lowest that a search found in this cell."]}, "run_times": {"this_property": ["r²SCAN+U single point with electric field gradients (52 atoms, 54 k-points, spin-polarised): 7.7 min on 16 vCPUs (Intel Xeon).", "r²SCAN+U single point (52 atoms, 54 k-points, spin-polarised): 7.1 min on 16 vCPUs (AMD EPYC).", "Together these used 3.9 vCPU-hours."]}}